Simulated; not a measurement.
{"formula": "Ag6ZnGa8", "space_group": "R-3", "property": "plasma frequency and Fermi velocity", "method": {"name": "r²SCAN", "program": "The DFT code and BoltzTraP2 26.3.1", "known_error": "In our tests on 28 metals, its plasma frequencies missed the measured ones by 13% in the median and were mostly too high, most of all in the magnets Fe and FeSn, at 1.7 and 2.6 times the measured."}, "notes": ["BoltzTraP2 interpolated the bands from 8455 irreducible k-points. The sums over the Fermi surface are at 300 K, without spin–orbit coupling. The plasma frequency is Drude's, unscreened. All electrons are taken to have one mean free path λ, which isn't calculated. Correlations that make electrons heavier are left out."], "values": {"plasma_frequency_eV": 5.43, "rms_fermi_velocity_1e5_m_per_s": 8.37, "resistivity_times_mean_free_path_1e-16_ohm_m2": 14.7, "lowest_plasma_frequency_eV": 4.48, "highest_plasma_frequency_eV": 5.85, "resistivity_times_mean_free_path_along_best_axis_1e-16_ohm_m2": 12.7, "resistivity_times_mean_free_path_along_worst_axis_1e-16_ohm_m2": 21.0}, "structure": {"cell": {"a": 7.5, "c": 16.492}, "sites": [["Ag", "18f", 0.0487, 0.2507, 0.6419], ["Zn", "3a", 0, 0, 0], ["Ga", "6c", 0, 0, 0.2294], ["Ga", "18f", 0.0087, 0.3302, 0.1403]], "relaxed_in": "r²SCAN", "starting_structure": "a calculated one from the Alexandria database"}, "ground_state": {"method": "r²SCAN", "program": "dft", "energy_above_hull_meV_per_atom": 77, "magnetic_order": "none"}, "notes_on_the_results": {"notes": ["The plasma frequency is 5.85 eV in the ab plane and 4.48 along c, with a root mean square of 5.43. On their own k-mesh, these sums have 0.29 states per eV and atom at the Fermi level.", "The resistivity times λ is 12.7 × 10⁻¹⁶ Ω m² in the ab plane and 21.0 along c, with a harmonic mean of 14.7."]}, "run_times": {"this_property": ["r²SCAN single point with band energies, 22 runs (15 atoms, 162 k-points): from 17 s (bands at 134 k-points) to 2.1 min (bands at 980 k-points) on 16 vCPUs, summing to 21 min.", "BoltzTraP2, band interpolation and Boltzmann transport, 5 runs (15 atoms): from 5 s (4 bands, 56 irreducible k-points) to 52 s (5 bands, 2,940 irreducible k-points) on 4 vCPUs (AMD EPYC), summing to 81 s.", "BoltzTraP2, band interpolation and Boltzmann transport (15 atoms, 5 bands, 8,455 irreducible k-points): 3.7 min on 32 vCPUs (Intel Xeon).", "Together these used 7.7 vCPU-hours."]}}